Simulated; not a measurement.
{"formula": "SrIr2Al10", "space_group": "Cmcm", "property": "orbital make-up of the electronic states", "method": {"name": "r²SCAN, with Löwdin's projections of the states", "program": "our DFT code", "known_error": "In our tests on 61 crystals, our DFT code and VASP agreed within 0.05 eV on a centre and 1 point on a share nine times in ten, but another choice of orbitals often changes a share by 10 to 60% of itself, and typically moves a centre by 0.1 eV, or by 0.3 for an early metal's d and 0.7 for a metal's p."}, "notes": ["Our DFT code projects the states on free atoms' orbitals, made orthogonal by Löwdin's method, and our own script averages over energy, so counts and shares are approximate.", "A shell's centre is the mean energy of the middle 80% of its filled states, over all its element's atoms, and its marks are the means around their 10% and 90% points. Its count includes its share of the bonds, so a formally empty shell has one too.", "Energies are from the Fermi level, and states are counted down to −12 eV, or −17 for Al 3p. A shell may have gaps between its marks, so its centre is a mean and needn't be a level. Weight in a distant band can pull a mark far out, and the centre too.", "Densities of states are of both spins, and are converged to about 5%, except beside narrow peaks and in dips. Those at the Fermi level are averaged over about 0.1 eV, so beside a steep edge they take in its tail.", "The rest of the states lies in shells that aren't named, such as most elements' outer s, or in no orbital, as between the atoms. Most metals' empty p shells aren't projected on, so their neighbours' counts and shares take in part of that weight.", "The empty d shell of Sr is projected on for the shares, and not for the counts.", "The d shell of Sr is wide enough to take in part of the neighbours' states, so its weight at the Fermi level can be too high.", "These states are calculated without spin–orbit coupling, which would split Ir 5d."], "values": {"filled_shells": {"Ir 5d": {"electrons_per_atom": 8.2, "centre_eV": -3.91, "lower_mark_eV": -6.0, "upper_mark_eV": -1.9}, "Al 3p": {"electrons_per_atom": 2.2, "centre_eV": -4.31, "lower_mark_eV": -8.6, "upper_mark_eV": -1.2}}, "states_at_the_fermi_level_per_eV_per_atom": 0.14, "mean_states_per_eV_per_atom_in_ranges_from_the_fermi_level": {"−1.5 to 0 eV": 0.26, "−0.3 to 0 eV": 0.15, "0 to 0.3 eV": 0.17, "0 to 1.5 eV": 0.33}, "shares_at_the_fermi_level_percent": {"Al 3p": 53, "Ir 5d": 16, "Sr 4d": 8, "the rest": 23}, "states_at_the_fermi_level_per_eV_per_atom_of_its_element": {"Sr 4d": 0.16, "Ir 5d": 0.15, "Al 3p": 0.098}}, "structure": {"cell": {"a": 9.104, "b": 10.331, "c": 9.14}, "sites": [["Sr", "4c", 0, 0.1237, 0.25], ["Ir", "8d", 0.25, 0.25, 0], ["Al", "8e", 0.2246, 0, 0], ["Al", "8f", 0, 0.1619, 0.6027], ["Al", "8f", 0, 0.3798, 0.0537], ["Al", "8g", 0.1467, 0.628, 0.25], ["Al", "8g", 0.2256, 0.3664, 0.25]], "relaxed_in": "r²SCAN", "starting_structure": "a calculated one from the Alexandria database"}, "ground_state": {"method": "r²SCAN", "program": "our DFT code", "energy_above_hull_meV_per_atom": 0, "magnetic_order": "none"}, "notes_on_the_results": {"notes": ["Within 1.5 eV of the Fermi level the density of states, per eV and atom and averaged over about 0.1 eV, is highest (0.47) at +1.25 eV. Within 1.5 eV of the Fermi level it is lowest (0.14) at +0.05 eV."]}, "run_times": {"this_property": ["Our DFT code, r²SCAN single point with density of states, 2 runs (26 atoms, 100 k-points, 800-point k-mesh for the density of states): 49 to 51 s each on 16 vCPUs (AMD EPYC).", "Of these, the runs added for the analysis of the shells (methods run: r²SCAN) used 13 vCPU-minutes.", "Of these, the runs added for the analysis of the Fermi level (methods run: r²SCAN) used 14 vCPU-minutes.", "A calculation may also rest on runs that weren't added for it."]}}